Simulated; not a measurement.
{"series": "Zr adatoms on free-standing monolayers", "what_changes": "the monolayer", "about": "These values are gathered from the members' own records, and the series may have further members that aren't given here. A pair of members is compared in the methods that have both. The methods disagree on it if two put it in opposite orders, each by more than any stated margin, and it's otherwise too close to tell if one is within that margin. Signs are counted likewise. A percentage is null where the mean size is within the margin. Agreement between methods doesn't show that they're right.", "quantities": [{"quantity": "barrier for hopping, in the easiest direction, in eV", "methods_and_checks": ["Plane-wave PAW in the DFT code. Sites and paths were searched on a learned potential that was corrected to each member's first method, and were converged in every semilocal one, while any hybrid's values are single points. A barrier for hopping is the highest saddle on the lowest route that was found from the adatom's lowest site to a copy of it, less that site's energy. On flat faces, mostly of metals, r²SCAN+rVV10's barriers have a median error of 26% against 87 measurements, which misses our mark of 20%. Only 9 of them weren't on metals."], "members": [{"member": "graphene", "r²SCAN+rVV10": 0.449, "PBEsol": 0.662}, {"member": "monolayer 1T-HfSe₂", "note": "Its own record lists a doubt.", "r²SCAN+rVV10": 0.88, "rev-vdW-DF2": 0.843, "PBEsol": 0.931, "HSE06": 0.916}, {"member": "monolayer 1T-HfS₂", "note": "Its own record lists a doubt.", "r²SCAN+rVV10": 1.061, "rev-vdW-DF2": 0.974, "PBEsol": 1.076, "HSE06": 1.111}, {"member": "monolayer 1T-SnS₂", "note": "Its own record lists a doubt.", "rev-vdW-DF2": 0.907, "PBEsol": 0.78}, {"member": "monolayer 1T-ZrS₂", "note": "Its own record lists a doubt.", "r²SCAN+rVV10": 1.036, "rev-vdW-DF2": 0.945, "PBEsol": 1.033, "HSE06": 1.118}, {"member": "monolayer MoSe₂", "note": "Its own record lists a doubt, and the adatom is only metastable on the surface. A rearranged structure has an adsorption energy of -4.12 eV in r²SCAN+rVV10.", "r²SCAN+rVV10": 0.529, "HSE06": 0.578}, {"member": "monolayer MoTe₂", "note": "Its own record lists a doubt.", "r²SCAN+rVV10": 0.435, "HSE06": 0.51}, {"member": "monolayer WS₂", "note": "Its own record lists a doubt, and the adatom is only metastable on the surface. A rearranged structure has an adsorption energy of -3.84 eV in r²SCAN+rVV10.", "r²SCAN+rVV10": 0.481, "HSE06": 0.507}, {"member": "monolayer h-BN", "note": "Its own record lists a doubt.", "r²SCAN+rVV10": 0.222, "HSE06": 0.225}]}, {"quantity": "adsorption energy, in eV", "methods_and_checks": ["Plane-wave PAW in the DFT code. Sites and paths were searched on a learned potential that was corrected to each member's first method, and were converged in every semilocal one, while any hybrid's values are single points. An adsorption energy is from the clean slab and the free atom, and is negative where the atom binds. Against 26 measured adsorption energies of metal atoms, nearly all on metals, r²SCAN+rVV10's median error is 26% (0.53 eV; always guessing the measured median gives 15%), and it binds too strongly in 21. That misses our mark of 10%."], "members": [{"member": "graphene", "r²SCAN+rVV10": -1.832, "rev-vdW-DF2": -2.157, "PBEsol": -2.494}, {"member": "monolayer 1T-HfSe₂", "note": "Its own record lists a doubt.", "r²SCAN+rVV10": -4.461, "rev-vdW-DF2": -5.128, "PBEsol": -5.818, "HSE06+D3(BJ)": -4.792}, {"member": "monolayer 1T-HfS₂", "note": "Its own record lists a doubt.", "r²SCAN+rVV10": -4.857, "rev-vdW-DF2": -5.47, "PBEsol": -6.166, "HSE06+D3(BJ)": -5.151}, {"member": "monolayer 1T-PtSe₂", "note": "Its own record lists a doubt, and the adatom is only metastable on the surface. A rearranged structure has an adsorption energy of -7.24 eV in r²SCAN+rVV10.", "r²SCAN+rVV10": -5.262, "rev-vdW-DF2": -5.693, "PBEsol": -6.053, "HSE06+D3(BJ)": -5.786}, {"member": "monolayer 1T-PtS₂", "note": "Its own record lists a doubt, and the adatom is only metastable on the surface. A rearranged structure has an adsorption energy of -7.69 eV in r²SCAN+rVV10.", "r²SCAN+rVV10": -5.486, "rev-vdW-DF2": -5.898, "PBEsol": -6.266, "HSE06+D3(BJ)": -6.032}, {"member": "monolayer 1T-SnS₂", "note": "Its own record lists a doubt.", "r²SCAN+rVV10": -6.183, "rev-vdW-DF2": -7.098, "PBEsol": -7.253, "HSE06+D3(BJ)": -6.284}, {"member": "monolayer 1T-ZrS₂", "note": "Its own record lists a doubt.", "r²SCAN+rVV10": -5.446, "rev-vdW-DF2": -6.031, "PBEsol": -6.705, "HSE06+D3(BJ)": -5.735}, {"member": "monolayer MoSe₂", "note": "Its own record lists a doubt, and the adatom is only metastable on the surface. A rearranged structure has an adsorption energy of -4.12 eV in r²SCAN+rVV10.", "r²SCAN+rVV10": -2.362, "HSE06+D3(BJ)": -2.708}, {"member": "monolayer MoS₂", "note": "Its own record lists a doubt, and the adatom is only metastable on the surface. A rearranged structure has an adsorption energy of -4.21 eV in r²SCAN+rVV10.", "r²SCAN+rVV10": -2.912, "rev-vdW-DF2": -3.357, "PBEsol": -3.685, "HSE06+D3(BJ)": -3.278}, {"member": "monolayer MoTe₂", "note": "Its own record lists a doubt.", "r²SCAN+rVV10": -2.239, "HSE06+D3(BJ)": -2.686}, {"member": "monolayer WS₂", "note": "Its own record lists a doubt, and the adatom is only metastable on the surface. A rearranged structure has an adsorption energy of -3.84 eV in r²SCAN+rVV10.", "r²SCAN+rVV10": -2.21, "HSE06+D3(BJ)": -2.488}, {"member": "monolayer h-BN", "note": "Its own record lists a doubt.", "r²SCAN+rVV10": -1.007, "HSE06+D3(BJ)": -1.045}]}]}